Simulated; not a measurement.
{"formula": "K3YPu2Te6", "space_group": "C2/m", "property": "relaxed structure and formation energy", "method": {"name": "r²SCAN+rVV10", "program": "dft", "known_error": "On compounds of Pa to Cm in our tests, with or without rVV10, it missed over 50 measured formation enthalpies by 0.07 to 0.08 eV per atom and 147 volumes by 2.2% on average. Its competing phases and elements may have used any of our builds. Put on one zero, their energies agreed within 0.13 meV per atom in nine of ten, but about one magnetic run in fifty ended in another state."}, "notes": ["A learned potential took the relaxation's first steps, and DFT finished it. No distortion of lower symmetry was looked for, except any that an order of spins or orbitals brings, so the crystal may be unstable against one.", "The hull is built from a list of measured and predicted phases of these elements, in the same method. Most of those were relaxed by a learned potential and then loosely by DFT, which in a few left the potential's cell as it was.", "In our tests the cohesive energies of 22 transition metals missed by 0.4 eV per atom on average, and a compound carries its elements' errors in proportion.", "In our tests the cohesive energies of Th to Cm missed by up to 1 eV per atom.", "The density takes Pu's mass number as 244.", "A label such as K1 counts that element's sites, in the structure's order.", "The formation energy is relative to bcc K, hcp Y (ferromagnetic in r²SCAN+rVV10, unlike the real metal; the moments lower that metal by about 40 meV per Y atom), distorted δ-Pu (not its usual form, antiferromagnetic in r²SCAN+rVV10, unlike the real metal) and trigonal Te.", "Our list of phases has no other structure of this formula, so none was compared.", "A partly filled 5f shell has several states in r²SCAN, and a calculation can end in one that is up to 0.1 eV per atom above the lowest, with another gap and another ranking of the magnetic orders.", "The moments on plutonium are the spins alone, without the orbital moment, which opposes the spin and is usually as large or larger. The real moments on plutonium, and their order, may be quite different, or they may vanish. With five 5f electrons plutonium's real moment is about 1 μB at most, and with six it is zero, so a larger spin here doesn't mean a larger real moment.", "Plutonium has no stable isotope, so this crystal is radioactive.", "With moments on an open 5f shell, the gap in r²SCAN+rVV10 was typically one to two thirds of HSE06's in our tests, both without spin–orbit coupling, which may narrow them.", "r²SCAN+rVV10 can choose the wrong magnetic order, or give one to a crystal that really has none."], "structure": {"cell": {"a": 7.874, "b": 13.635, "c": 8.472, "beta": 108.01}, "sites": [["K", "2a", 0, 0, 0], ["K", "4g", 0, 0.3317, 0], ["Y", "2d", 0, 0.5, 0.5], ["Pu", "4h", 0, 0.1664, 0.5], ["Te", "4i", 0.2432, 0, 0.7139], ["Te", "8j", 0.2353, 0.3358, 0.7134]], "relaxed_in": "r²SCAN+rVV10", "before_relaxation": {"source": "a calculated one from the Alexandria database", "space_group": "C2/m", "cell": {"a": 7.875, "b": 13.639, "c": 8.619, "beta": 107.73}, "sites": [["K", "2a", 0, 0, 0], ["K", "4g", 0, 0.3326, 0], ["Y", "2d", 0, 0.5, 0.5], ["Pu", "4h", 0, 0.1667, 0.5], ["Te", "4i", 0.2389, 0, 0.7093], ["Te", "8j", 0.2352, 0.3346, 0.7093]]}}, "values": {"formation_energy_eV_per_atom": -1.529, "energy_above_hull_meV_per_atom": 0, "cohesive_energy_eV_per_atom": 3.99, "band_gap_eV": 0.89, "gap_is_direct": false, "least_direct_gap_eV": 0.92, "density_g_per_cm3": 5.61, "volume_Å3_per_atom": 36.04, "magnetic_order": "antiferromagnetic", "kind_of_order_is_decided_in_this_method": true, "net_moment_μB_per_formula_unit": 0.0, "dimensions_of_bonding": 3, "is_polar": false, "nearest_neighbours_Å": {"Y–Te": 3.1, "Pu–Te": 3.15, "K–Te": 3.48}, "neighbours": {"K1": "6 Te (4 at 3.48 and 2 at 3.52 Å) [KTe₆ octahedron, angles 80 to 100°]", "K2": "6 Te (2 at 3.48, 2 at 3.49 and 2 at 3.51 Å) [KTe₆ octahedron, angles 80 to 99°]", "Y": "6 Te (2 at 3.10 and 4 at 3.11 Å) [YTe₆ octahedron]", "Pu": "6 Te (2 at 3.15 and 4 at 3.16 Å) [PuTe₆ octahedron, angles 86 to 93°]", "Te1": "1 Y at 3.10 Å, 2 Pu at 3.16 Å and 3 K (2 at 3.49 and 1 at 3.52 Å)", "Te2": "1 Y at 3.11 Å, 2 Pu at 3.15 and 3.16 Å and 3 K (2 at 3.48 and 1 at 3.51 Å)"}, "lowest_mixture_of_other_formulas": [{"formula": "KPuTe2", "space_group": "R-3m", "share_of_atoms": 0.667, "formation_energy_eV_per_atom": -1.457, "structure_is_from": "Alexandria"}, {"formula": "KYTe2", "space_group": "R-3m", "share_of_atoms": 0.333, "formation_energy_eV_per_atom": -1.666, "structure_is_from": "the Materials Project"}], "energy_above_that_mixture_meV_per_atom": -3}, "notes_on_the_results": {"notes": ["Through its 6 Te, Y shares edges with 6 Pu. Through its 6 Te, Pu shares edges with 3 Y and 3 Pu. That count leaves out K.", "Its gap is called direct or indirect in the zone of the magnetic cell, which is 4 times as large as the crystal's primitive cell and folds its bands. Spin–orbit coupling, which is left out, splits the 5f bands of plutonium, and may change the band gap markedly.", "A further run with spin–orbit coupling didn't finish."]}, "run_times": {"relaxation_and_ground_state": ["The learned potential PET-OMat, first guess at the structure, which DFT may not use (12 atoms): 19 s on 4 vCPUs (AMD EPYC).", "r²SCAN+rVV10 single point (12 atoms, 3×3×3 k-mesh, spin-polarised): 3.5 min on 4 vCPUs (Intel Xeon).", "r²SCAN+rVV10 single point, 16 runs (spin-polarised): from 44 s (12 atoms, 45 k-points, light settings) to 5.7 min (48 atoms, 15 k-points, light settings) on 16 vCPUs (Intel Xeon), summing to 31 min.", "r²SCAN+rVV10 relaxation, 6 runs (spin-polarised): from 2.8 min (12 atoms, 100 k-points, 2 steps) to 47 min (48 atoms, 12 k-points, 8 steps) on 16 vCPUs (Intel Xeon), summing to 89 min.", "r²SCAN+rVV10 relaxation, 2 runs (24 atoms, spin-polarised): 37 min (24 k-points, 7 steps) and 40 min (72 k-points, 2 steps) on 32 vCPUs (Intel Xeon).", "r²SCAN+rVV10 relaxation, with its SCF unconverged, 2 runs (24 atoms, spin-polarised): 8.9 min (24 k-points) and 26 min (72 k-points) on 16 vCPUs (Intel Xeon).", "r²SCAN+rVV10 single point with band energies, 3 runs (48 atoms, spin-polarised): from 17 min (12 k-points, bands at 12 k-points) to 39 min (36 k-points, bands at 50 k-points) on 16 vCPUs (Intel Xeon), summing to 84 min.", "r²SCAN+rVV10+SOC single point with band energies, unfinished (48 atoms, 12 k-points, bands at 12 k-points): 5.0 h on 16 vCPUs (Intel Xeon).", "Together these used 185 vCPU-hours."]}}